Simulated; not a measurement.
{"formula": "Ag6SiO4(SO4)", "space_group": "I4_1/amd", "property": "a calculation that gave no result", "of": {"calculation": "G₀W₀", "settings": {"start": "HSE06"}}, "method": {"name": "G₀W₀, for the crystal as relaxed in r²SCAN", "program": "dft"}, "notes": ["Those differ slightly, which adds to the error of any difference between the runs, and can by itself fail a check.", "The remaining notes are on the crystal's structure and ground state.", "r²SCAN puts Cu's and Ag's filled d levels too high, so such a compound's gap is typically 0.8 to 1.5 eV too narrow, and can close."], "structure": {"origin_choice": 2, "cell": {"a": 6.934, "c": 18.055}, "sites": [["Ag", "8e", 0, 0.25, 0.1095], ["Ag", "16f", 0.2067, 0, 0], ["Si", "4a", 0, 0.75, 0.125], ["S", "4b", 0, 0.25, 0.375], ["O", "16h", 0, 0.0543, 0.8237], ["O", "16h", 0, 0.0749, 0.4224]], "relaxed_in": "r²SCAN", "starting_structure": "a measured one from the Crystallography Open Database"}, "ground_state": {"method": "r²SCAN", "program": "dft", "energy_above_hull_meV_per_atom": 0, "magnetic_order": "none"}, "notes_on_the_results": {"notes": ["The GW run didn't finish."]}, "run_times": {"this_calculation": ["G₀W₀@HSE06 quasiparticle energies with their ground state, 2 runs (32 atoms, 1,158 bands, 100 eV screening cutoff): 57 s (2×2×2 k-mesh) and 79 s (16 k-points) on 16 vCPUs (AMD EPYC).", "G₀W₀@HSE06 quasiparticle energies with their ground state (32 atoms, 4 k-points, 1,158 bands, 100 eV screening cutoff): 2.1 min on 4 vCPUs (AMD EPYC).", "G₀W₀@HSE06 quasiparticle energies with their ground state (32 atoms, 4 k-points, 1,232 bands, 105 eV screening cutoff): 4.5 h on 16 vCPUs (AMD EPYC).", "G₀W₀@HSE06 quasiparticle energies with their ground state, unfinished (32 atoms, 4 k-points, 165 eV screening cutoff): 7.5 h on 16 vCPUs (AMD EPYC).", "Together these used 192 vCPU-hours."]}}